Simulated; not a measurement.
{"formula": "BaSr2SnN", "space_group": "P4/mmm", "property": "plasma frequency and Fermi velocity", "method": {"name": "r²SCAN+rVV10", "program": "The DFT code and BoltzTraP2 26.3.1", "known_error": "In our tests on 28 metals, its plasma frequencies missed the measured ones by 13% in the median and were mostly too high, most of all in the magnets Fe and FeSn, at 1.7 and 2.6 times the measured."}, "notes": ["BoltzTraP2 interpolated the bands from 144 irreducible k-points. The sums over the Fermi surface are at 300 K, without spin–orbit coupling. The plasma frequency is Drude's, unscreened. All electrons are taken to have one mean free path λ, which isn't calculated. Correlations that make electrons heavier are left out.", "These are the figures of the magnetic order that is given, and can change much with that order.", "The remaining notes are on the crystal's structure and ground state.", "r²SCAN+rVV10 can give a metal moments that are too large, or that the real one lacks, and can choose the wrong order."], "caution": "The crystal's structure or ground state is in some doubt; see the notes after the results.", "values": {"plasma_frequency_eV": 2.96, "rms_fermi_velocity_1e5_m_per_s": 3.75, "resistivity_times_mean_free_path_1e-16_ohm_m2": 24.2, "lowest_plasma_frequency_eV": 2.67, "highest_plasma_frequency_eV": 3.48, "resistivity_times_mean_free_path_along_best_axis_1e-16_ohm_m2": 22.4, "resistivity_times_mean_free_path_along_worst_axis_1e-16_ohm_m2": 25.3, "spin_polarisation_of_current_percent": -35}, "structure": {"cell": {"a": 5.284, "c": 5.324}, "sites": [["Ba", "1a", 0, 0, 0], ["Sr", "2e", 0, 0.5, 0.5], ["Sn", "1c", 0.5, 0.5, 0], ["N", "1b", 0, 0, 0.5]], "relaxed_in": "r²SCAN+rVV10", "starting_structure": "a calculated one from the Alexandria database"}, "ground_state": {"method": "r²SCAN+rVV10", "program": "dft", "energy_above_hull_meV_per_atom": 39, "magnetic_order": "ferromagnetic", "kind_of_order_is_decided_in_this_method": false}, "notes_on_the_results": {"notes": ["The plasma frequency is 2.67 eV in the ab plane and 3.48 along c, with a root mean square of 2.96.", "The resistivity times λ is 25.3 × 10⁻¹⁶ Ω m² in the ab plane and 22.4 along c, with a harmonic mean of 24.2.", "The mean plasma frequency is 1.69 eV for the majority spin and 2.43 eV for the minority spin, which add in squares. In these sums the two spins have 0.29 and 0.42 states per eV and atom, with root-mean-square velocities of 3.35 and 4.00 × 10⁵ m/s. With one relaxation time, the current's spin polarisation is 35%, in favour of the minority spin.", "The remaining notes are on the crystal's structure and ground state.", "The magnetic order is undecided, since the lowest states are too close to rank with confidence."]}, "run_times": {"this_property": ["r²SCAN+rVV10 single point with band energies, 3 runs (5 atoms, 600 k-points, spin-polarised): from 15 s (bands at 60 k-points) to 18 s (bands at 320 k-points) on 16 vCPUs (AMD EPYC), summing to 48 s.", "BoltzTraP2, band interpolation and Boltzmann transport, 2 runs (5 atoms, 10 bands): 6 s (60 irreducible k-points) and 6 s (144 irreducible k-points) on 4 vCPUs (AMD EPYC).", "Together these used 14 vCPU-minutes."]}}